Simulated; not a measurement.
{"formula": "LiCrGe2O6", "space_group": "C2/c", "property": "magnetic ground state among collinear orders", "method": {"name": "r²SCAN+U (U = 1 eV on Cr)", "program": "dft", "known_error": "On oxides and halides with a U in our tests, it told rightly whether a magnet has a net moment or is an antiferromagnet in 158 of 184, missed measured ordered moments by 0.3 μB on average, and gave an order to 10 of 11 that really have none. Its competing phases and elements may have used one too. Put on one zero, their energies agreed within 0.13 meV per atom in nine of ten, but about one magnetic run in fifty ended in another state."}, "notes": ["The moments are spins alone, and a site's is that within a sphere whose radius is about 0.4 of its atom's shortest bond.", "A real form can lie above another if it is made at high pressure or temperature. DFT can also misrank two forms, as r²SCAN puts rutile above anatase, and hcp Co above bcc.", "In our tests on oxides, the gap in r²SCAN with a U missed measured ones by 0.5 eV on average, and was about as often too wide as too narrow."], "caution": "Some of these results are doubtful; see the notes after them.", "structure": {"cell": {"a": 10.106, "b": 8.607, "c": 5.497, "beta": 111.09}, "sites": [["Li", "4e", 0, 0.2251, 0.25], ["Cr", "4e", 0, 0.5859, 0.25], ["Ge", "8f", 0.2092, 0.0953, 0.7497], ["O", "8f", 0.1039, 0.4094, 0.1415], ["O", "8f", 0.138, 0.0282, 0.4248], ["O", "8f", 0.1414, 0.2802, 0.7077]], "relaxed_in": "r²SCAN+U (U = 1 eV on Cr)", "starting_structure": "a calculated one from the Materials Project"}, "values": {"magnetic_order": "ferromagnetic", "kind_of_order_is_decided_in_this_method": false, "net_moment_μB_per_formula_unit": 3.0, "magnetisation_T": 0.31, "site_moments_μB": {"Cr": 2.39}, "list_of_orders": [{"order": "parallel spins", "energy_meV_per_magnetic_atom": 0}, {"order": "spins opposed in none of the Cr–Cr pairs at 3.12 Å and half at 5.57 Å", "energy_meV_per_magnetic_atom": 0.2}, {"order": "spins opposed in none of the Cr–Cr pairs at 3.12 Å and all at 5.57 Å", "energy_meV_per_magnetic_atom": 1.0}, {"order": "spins opposed in 1/4 of the Cr–Cr pairs at 3.12 Å and half at 5.57 Å", "energy_meV_per_magnetic_atom": 1.7}, {"order": "spins opposed in all of the Cr–Cr pairs at 3.12 Å and all at 5.57 Å", "energy_meV_per_magnetic_atom": 4.7}]}, "measured": ["Measured on LiCrGe2O6 (monoclinic pyroxene, low-temperature, P21/c): ordered moment 2.33 μB (powder, for Cr, neutron diffraction).", "Measured on LiCrGe2O6 (P21/c): ordered moment 2.33 μB (for Cr)."], "ground_state": {"method": "r²SCAN+U", "program": "dft", "energy_above_hull_meV_per_atom": 43}, "notes_on_the_results": {"notes": ["By their coarse meshes of k-points, the list's energies can be several meV off.", "Another structure of this formula, a measured one (COD 2016855) in space group P2_1/c, lies 14 meV per atom below the crystal.", "The magnetic order is undecided, since the lowest states are too close to rank with confidence. One of them has opposed spins and no net moment, and the values are for another.", "This is the lowest state found from 12 collinear starts. The list's distances and energies, per Cr, are from rougher runs with fewer k-points, on the structure relaxed from parallel spins. With the full k-points, and relaxed only where that promised a gain, the best other state lies 0.2 meV per Cr higher. The gap depends on the order: in r²SCAN+U and on the same k-points, another state, with opposed spins and no net moment, has a gap that is 0.12 eV wider. In the rougher runs, an opposed order at +2.9 meV per Cr has a gap in r²SCAN+U that is 0.31 eV wider than parallel spins'. The list leaves out further states, from +2.4 up."]}}